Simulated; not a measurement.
{"conductor": "Al3Sc (L12)", "boundary": "Σ5 (310)[001] symmetric tilt boundary", "disorientation_deg": 36.9, "guest": "Ag in place of Al", "series": ["The resistance that guests add to the Σ5 (310)[001] symmetric tilt boundary of Al3Sc (L12)", "The resistance that Ag adds to conductors' grain boundaries"], "method": "Landauer transmission at zero bias between two semi-infinite perfect crystals, from plane-wave PAW DFT in our DFT code, in r²SCAN, PBEsol and LAK (the meta-GGA of Lebeda, Aschebrock and Kümmel), all on one structure. The junction's potential comes from a slab of 156 atoms, with about 15 Å or more of each crystal, k-points that span 38 Å or more, a Gaussian smearing of 0.1 eV and no search for lower electronic states. Each crystal's potential comes from a bulk run of its own. The plane waves fade out smoothly around 420 eV in r²SCAN, 330 eV in PBEsol and 570 eV in LAK. The conductance per area, G, is averaged over the electrons' energies at 300 K, with the atoms at rest, and is summed over 635 inequivalent k-points in r²SCAN, which the program refined. With G₁ and G₂ the perfect crystals' ballistic conductances, the specific resistance is 1/G − (1/G₁ + 1/G₂)/2, a formula that takes the arriving electrons' directions to be randomised. 1 fΩ m² is 10⁻¹⁵ Ω m². Those sizes and methods are of the cell with 1.89 guests per nm². The clean boundary has the same cutoffs, in its own repeat.", "structure_found_by": "The clean boundary is flat, ordered and at 0 K. 14,203 trials on interatomic potentials, ranked by the learned potential PET-MAD, proposed its forms, at the crystal's own composition. r²SCAN relaxed the best in a periodic bicrystal, whose boundaries are about 15 Å apart, and this is the lowest that ended soundly, or the simplest that ties with it. It was then set between two perfect crystals at r²SCAN's lattice, which were held at the offset of that bicrystal's grains, and r²SCAN relaxed the 21 Å between them again, in a slab with about 7 Å or more of each. At 0.95 guests per nm², a learned potential proposed the guest's sites, r²SCAN relaxed 6 of them, and the lowest sound one was taken. Each denser cell starts from that site in a smaller repeat, with no new search, so it needn't be the lowest form at its coverage, and whether it would form wasn't calculated. Every cell was relaxed as a bicrystal with guests at one of its two boundaries, whose grains could part and slide, and then between perfect crystals as the clean one was. The guests are an ordered array, and not a random one. The dilute guest had no moment over 0.1 μB, so no cell has spin.", "tests": "On 15 ordered grain boundaries in 11 conductors, 25 Å of each crystal in the slab changed the resistance by at most 0.5%. Relaxing a region about 10 Å thicker around each of those boundaries changed its resistance by at most 2%. As a second code, SIESTA with TBtrans repeated 200 of our smaller ordered boundaries in PBEsol, on the same structures and by the same formula. Of those, 95 had a guest, and 183 were drawn at random. It gave no result on 2 more. Our DFT code's whole resistance differed from SIESTA's by a median 1.3%, and by at most 20%. In seven null tests, in which the guest was the host's own atom in a shaken supercell, the resistance came within 1.5% of the clean boundary's, and our margin for a real change is twice that. Without the refined run, what the guests add in the main method moved by a median 0.2% of the clean boundary's resistance, and by at most 3%, in 51 cells of 19 cases. A null test at copper's coherent twin was then 3.6% off, so without that run the margin is 7% at a boundary that reflects under a tenth.", "lab_check": "We found no usable measurement of what a known amount of an impurity adds to a boundary's resistance. On elemental metals' clean boundaries this method missed its lab check, as in earlier studies, since real polycrystals resisted up to several times as much.", "the_dilute_site": {"about": "In r²SCAN, PBEsol and RPBE, on r²SCAN's structures, scaled to each method's lattice, at a fixed length and at 0 K. A negative energy favours the boundary over the guest's lowest such site in the bulk. In 20 tests, twice the area moved such an energy by about 0.04 eV on average (3 to 6% of the mean size), and by 0.2 eV at most. The lab check above isn't of these energies.", "sort": "in place of Al", "distance_from_the_boundary's_plane_A": 0.92, "segregation_energy_eV": {"r²SCAN": -0.55, "PBEsol": -0.51, "RPBE": -0.43}}, "by_coverage": [{"guests_per_nm2": 0.95, "guests'_spacing_along_their_rows_and_between_those_A": [8.2, 12.9], "doubts": ["Some of these results are doubtful; see the notes after them."], "results": {"r²SCAN": {"specific_resistance_fOhm_m2": 1.86, "conductance_per_fOhm_m2": 0.2788, "perfect_crystal's_ballistic_conductance_per_fOhm_m2": 0.579, "percent_of_channels_reflected": 51.8, "program's_estimate_of_the_k_sum's_error_in_the_conductance_percent": 0.7}, "PBEsol": {"specific_resistance_fOhm_m2": 1.82, "conductance_per_fOhm_m2": 0.2822, "perfect_crystal's_ballistic_conductance_per_fOhm_m2": 0.582, "percent_of_channels_reflected": 51.5, "program's_estimate_of_the_k_sum's_error_in_the_conductance_percent": 0.7}, "LAK": {"specific_resistance_fOhm_m2": 1.88, "conductance_per_fOhm_m2": 0.2769, "perfect_crystal's_ballistic_conductance_per_fOhm_m2": 0.578, "percent_of_channels_reflected": 52.1, "program's_estimate_of_the_k_sum's_error_in_the_conductance_percent": 0.7}}, "clean_boundary's_specific_resistance_fOhm_m2": {"r²SCAN": 1.79, "PBEsol": 1.76, "LAK": 1.81}, "added_resistance_fOhm_m2": {"r²SCAN": 0.07, "PBEsol": 0.07, "LAK": 0.07}, "added_as_percent_of_the_clean": {"r²SCAN": 4, "PBEsol": 4, "LAK": 4}, "agreement": "All 3 methods with a value have it raise the resistance, by 4%.", "in_r²SCAN": {"guest's_neighbours_within_1.25_times_its_shortest_bonds_A": {"Al": [2.66, 2.68, 2.7, 2.71, 2.71, 2.73, 2.81, 2.81], "Sc": [3.1, 3.1]}, "widening_over_the_clean_boundary_A": -0.01, "grains'_slide_from_the_start_A": 0.04, "largest_change_in_a_distance_under_3.5_A_from_the_start_A": 0.02, "guest's_Bader_charge_e": "left out, as the program doubted its basins"}, "notes_on_the_results": {"doubts": ["In r²SCAN and PBEsol and LAK this cell or the clean one lacks the second, refined self-consistent run, so their difference is less sure."]}}, {"guests_per_nm2": 1.89, "guests'_spacing_along_their_rows_and_between_those_A": [4.1, 12.9], "doubts": ["Some of these results are doubtful; see the notes after them."], "results": {"r²SCAN": {"specific_resistance_fOhm_m2": 1.96, "conductance_per_fOhm_m2": 0.2709, "perfect_crystal's_ballistic_conductance_per_fOhm_m2": 0.578, "percent_of_channels_reflected": 53.1, "program's_estimate_of_the_k_sum's_error_in_the_conductance_percent": 0.7}, "PBEsol": {"specific_resistance_fOhm_m2": 1.92, "conductance_per_fOhm_m2": 0.2747, "perfect_crystal's_ballistic_conductance_per_fOhm_m2": 0.58, "percent_of_channels_reflected": 52.7, "program's_estimate_of_the_k_sum's_error_in_the_conductance_percent": 0.7}, "LAK": {"specific_resistance_fOhm_m2": 1.99, "conductance_per_fOhm_m2": 0.2686, "perfect_crystal's_ballistic_conductance_per_fOhm_m2": 0.577, "percent_of_channels_reflected": 53.4, "program's_estimate_of_the_k_sum's_error_in_the_conductance_percent": 0.7}}, "clean_boundary's_specific_resistance_fOhm_m2": {"r²SCAN": 1.79, "PBEsol": 1.76, "LAK": 1.81}, "added_resistance_fOhm_m2": {"r²SCAN": 0.17, "PBEsol": 0.16, "LAK": 0.18}, "added_as_percent_of_the_clean": {"r²SCAN": 10, "PBEsol": 9, "LAK": 10}, "agreement": "All 3 methods with a value have it raise the resistance, by 9% to 10%.", "in_r²SCAN": {"guest's_neighbours_within_1.25_times_its_shortest_bonds_A": {"Al": [2.67, 2.67, 2.69, 2.69, 2.69, 2.72, 2.81, 2.81], "Sc": [3.1, 3.1]}, "widening_over_the_clean_boundary_A": -0.02, "grains'_slide_from_the_start_A": 0.08, "largest_change_in_a_distance_under_3.5_A_from_the_start_A": 0.06, "guest's_Bader_charge_e": "left out, as the program doubted its basins"}, "notes_on_the_results": {"doubts": ["In r²SCAN and PBEsol and LAK this cell or the clean one lacks the second, refined self-consistent run, so their difference is less sure."]}}], "the_boundary": {"about": "In r²SCAN, for the clean boundary in the periodic bicrystal. A bond joins unlike atoms within 3.61 Å. An atom is disturbed if its neighbours lie, as a root mean square, over a tenth of the shortest bond from their places in either grain.", "lattice_constants_A": [4.087, 4.087, 4.087], "energy_J_m2": 0.948, "excess_volume_A3_per_A2": 0.36, "repeat's_area_A2": 52.8, "the_boundary's_plane_is": "no mirror or glide plane", "disturbed_atoms_per_nm2": 36.0, "net_bonds_missing_per_nm2": 7.6, "shortest_distances_A": {"bicrystal": {"Al–Al": 2.54, "Al–Sc": 2.85, "Sc–Sc": 3.39}, "bulk": {"Al–Al": 2.89, "Al–Sc": 2.89, "Sc–Sc": 4.09}}}, "structure_at_1.89_guests_per_nm2": {"guest's_place_among_the_atoms_between_counted_from_0": 33, "repeat_in_the_plane_A": [[4.0866, 0.0, 0.0], [0.0, 12.923, 0.0]], "lower_crystal": {"fills_the_heights_below_A": 4.194, "vectors_A": [[4.0866, 0.0, 0.0], [0.0, 12.923, 0.0], [0.0, -3.8769, 1.2923]], "atoms_A": [["Sc", 3.065, 3.5, 4.517], ["Al", 5.108, 1.562, 5.164], ["Al", 5.108, 4.147, 6.456], ["Al", 3.065, 2.208, 7.102]]}, "atoms_between_A": [["Al", 3.065, 9.962, 4.521], ["Sc", 3.065, 3.505, 4.526], ["Al", 1.022, 8.025, 5.173], ["Al", 1.022, 1.567, 5.171], ["Al", 3.065, 6.089, 5.82], ["Sc", 3.065, 12.555, 5.812], ["Al", 1.022, 4.16, 6.468], ["Al", 1.022, 10.61, 6.455], ["Al", 3.065, 2.219, 7.109], ["Sc", 3.065, 8.667, 7.126], ["Al", 1.022, 0.278, 7.743], ["Al", 1.022, 6.734, 7.756], ["Al", 3.065, 11.261, 8.381], ["Sc", 3.065, 4.804, 8.417], ["Al", 1.022, 9.304, 9.058], ["Al", 1.022, 2.864, 9.071], ["Sc", 3.065, 0.911, 9.679], ["Al", 3.065, 7.375, 9.751], ["Al", 1.022, 11.917, 10.323], ["Al", 1.022, 5.483, 10.364], ["Sc", 3.065, 9.977, 10.921], ["Al", 3.065, 3.456, 11.009], ["Al", 1.022, 1.53, 11.655], ["Al", 1.022, 8.089, 11.765], ["Al", 3.065, 12.496, 12.32], ["Sc", 3.065, 6.038, 12.37], ["Al", 1.022, 4.047, 12.679], ["Al", 1.022, 10.684, 12.819], ["Sc", 3.065, 2.249, 13.801], ["Al", 1.022, 0.209, 14.054], ["Sc", 3.066, 8.956, 14.093], ["Al", 1.022, 6.853, 14.182], ["Al", 1.022, 4.319, 15.204], ["Ag", 1.022, 10.827, 15.488], ["Al", 3.066, 6.346, 15.767], ["Al", 3.066, 12.734, 15.818], ["Al", 1.022, 8.293, 16.39], ["Sc", 1.023, 1.756, 16.501], ["Al", 3.066, 3.699, 16.984], ["Al", 3.066, 10.105, 17.078], ["Sc", 1.023, 5.655, 17.76], ["Al", 1.023, 12.114, 17.824], ["Al", 3.066, 7.599, 18.358], ["Al", 3.066, 1.109, 18.404], ["Al", 1.023, 3.065, 19.034], ["Sc", 1.023, 9.501, 19.082], ["Al", 3.066, 4.994, 19.681], ["Al", 3.066, 11.455, 19.692], ["Sc", 1.023, 0.482, 20.359], ["Al", 1.023, 6.934, 20.347], ["Al", 3.066, 2.415, 20.991], ["Al", 3.066, 8.867, 21.004], ["Al", 1.023, 10.813, 21.654], ["Sc", 1.023, 4.345, 21.63], ["Al", 3.066, 12.75, 22.298], ["Al", 3.066, 6.282, 22.276], ["Al", 1.023, 1.768, 22.94], ["Sc", 1.023, 8.224, 22.944], ["Al", 3.066, 3.701, 23.58], ["Al", 3.066, 10.165, 23.588], ["Al", 1.023, 5.632, 24.226], ["Sc", 1.023, 12.103, 24.237], ["Al", 3.066, 7.57, 24.877], ["Al", 3.066, 1.117, 24.875]], "upper_crystal": {"fills_the_heights_above_A": 25.207, "vectors_A": [[-4.0866, 0.0, 0.0], [0.0, -12.923, 0.0], [0.0, 3.8769, 1.2923]], "atoms_A": [["Sc", 1.023, 4.342, 21.653], ["Al", -1.02, 6.281, 22.299], ["Al", -1.02, 3.696, 23.591], ["Al", 1.023, 5.635, 24.237]]}}, "run_times": ["r²SCAN relaxation between two leads, in our DFT code (108 atoms): 12 s on one H200.", "r²SCAN relaxation of a bicrystal and its third vector, in our DFT code (176 atoms): 13 s on one H100.", "r²SCAN relaxation of a bicrystal and its third vector, in our DFT code, 3 runs (88 to 176 atoms): 22 to 72 s each on 32 vCPUs (AMD EPYC).", "r²SCAN relaxation between two leads, in our DFT code, 2 runs (108 to 216 atoms): 12 to 17 s each on one H100.", "r²SCAN transmission in our DFT code (312 atoms): 287 s on one H100.", "PBEsol transmission in our DFT code, 2 runs (156 to 312 atoms): 63 to 237 s each on one H100.", "LAK transmission in our DFT code, 2 runs (156 to 312 atoms): 126 to 464 s each on one H100.", "r²SCAN transmission in our DFT code, 2 runs (156 atoms): 944 to 1,544 s each on 32 vCPUs (AMD EPYC).", "PBEsol transmission in our DFT code (156 atoms): 1,602 s on 32 vCPUs (Intel Xeon).", "LAK transmission in our DFT code (156 atoms): 2,922 s on 32 vCPUs (AMD EPYC)."]}